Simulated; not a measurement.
{"formula": "NiCu", "space_group": "Pmma", "property": "magnetic ground state among collinear orders", "method": {"name": "r²SCAN", "program": "dft", "known_error": "On metals of V to Ni other than oxides and halides in our tests, it told rightly whether a magnet has a net moment or is an antiferromagnet in 82 of 96, made strong magnets' net moments 14% too large on average, and gave moments to 13 of 22 that have no magnetic order. Its competing phases and elements may have used any of our builds. Put on one zero, their energies agreed within 0.13 meV per atom in nine of ten, but about one magnetic run in fifty ended in another state."}, "notes": ["The moments are spins alone, and a site's is that within a sphere whose radius is about 0.4 of its atom's shortest bond.", "Plain r²SCAN's moments in the antiferromagnetic metals that we tested were about right where the measured ones are large, but 1 to 2 μB too high where those are about 2 μB or less. Plain r²SCAN also gives moments, small or large, to many metals that have no magnetic order."], "caution": "Some of these results are doubtful; see the notes after them.", "values": {"magnetic_order": "antiferromagnetic", "kind_of_order_is_decided_in_this_method": false, "net_moment_μB_per_formula_unit": 0.0, "site_moments_μB": {"Ni": [0.46, -0.46]}, "list_of_orders": [{"order": "the ground state's order (spins opposed in none of the Ni–Ni pairs at 2.46 Å, all at 3.58 Å and all at 4.31 Å)", "energy_meV_per_magnetic_atom": -1.5}, {"order": "parallel spins", "energy_meV_per_magnetic_atom": 0}, {"order": "spins opposed in half of the Ni–Ni pairs at 2.46 Å, half at 3.58 Å and all at 4.31 Å (0.3 μB on Ni)", "energy_meV_per_magnetic_atom": 7.4}, {"order": "no moments", "energy_meV_per_magnetic_atom": 9.9}]}, "structure": {"cell": {"a": 4.08, "b": 2.485, "c": 4.315}, "sites": [["Ni", "2e", 0.25, 0, 0.1591], ["Cu", "2f", 0.25, 0.5, 0.6632]], "relaxed_in": "r²SCAN", "starting_structure": "a calculated one from the Open Quantum Materials Database"}, "ground_state": {"method": "r²SCAN", "program": "dft", "energy_above_hull_meV_per_atom": 83}, "notes_on_the_results": {"notes": ["By their coarse meshes of k-points, the list's energies can be several meV off.", "Another structure of this formula, one from the Materials Project in space group R-3m, lies 44 meV per atom below the crystal.", "The magnetic order is undecided, since the lowest states are too close to rank with confidence. One of them has a net moment of 0.4 μB per formula unit, and the values are for another. Spins are parallel out to 3.50 Å, and opposed in all of the Ni–Ni pairs at 3.58 Å and in none at 4.08 Å. The spins form (001) layers 1.4 to 2.9 Å apart, two up and two down. DFT often gives a metal weak moments that the real one lacks, so this one's may not be real.", "This is the lowest state found from 14 collinear starts. The list's distances and energies, per Ni, are from rougher runs with fewer k-points, on the structure relaxed from parallel spins. With the two compared states relaxed and with the full k-points, this state lies 1.3 meV per Ni below parallel spins. The list leaves out further states, from +11.7 up."]}}